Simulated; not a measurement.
{"formula": "C2H3O3PPb", "space_group": "R-3", "property": "band gap", "method": {"name": "HSE06, without phonons or spin–orbit coupling, but for the values that name the coupling", "program": "dft", "known_error": "In our tests on crystals other than halides to which it gave 4 to 6 eV, HSE06 missed 14 measured band gaps by 0.4 eV on average, nearly always too narrow, and 28 edges of absorption by as much, either way."}, "notes": ["HSE06's band edges were sought on its k-mesh, at points where the ground state's bands lie at or near their edges, and where its own levels pointed to a narrower gap. So a place that symmetry doesn't fix is usually taken from those bands, and is only rough.", "The change that spin–orbit coupling makes to the gap is from HSE06 made self-consistent with it.", "Coordinates of k are in the reciprocal axes of the conventional cell."], "values": {"band_gap_eV": 5.07, "gap_type": "indirect", "valence_top_at": "zone-boundary point k = (0, 1, 0.5)", "conduction_bottom_at": "near k = (1, −0.94, 0.17)", "least_direct_gap_eV": 5.11, "least_direct_gap_at": "zone-boundary point k = (0, 1, 0.5)", "band_gap_with_spin_orbit_eV": 5.0, "gap_type_with_spin_orbit": "direct, or nearly so", "least_direct_gap_with_spin_orbit_eV": 5.0}, "structure": {"cell": {"a": 19.703, "c": 6.841}, "sites": [["Pb", "18f", 0.0487, 0.4464, 0.3603], ["H", "18f", 0.0267, 0.0761, 0.3141], ["H", "18f", 0.0359, 0.8973, 0.8329], ["H", "18f", 0.0901, 0.8755, 0.3521], ["C", "18f", 0.0174, 0.1212, 0.2505], ["C", "18f", 0.0705, 0.1968, 0.2708], ["P", "18f", 0.0578, 0.4516, 0.8382], ["O", "18f", 0.009, 0.4045, 0.0137], ["O", "18f", 0.0159, 0.761, 0.9468], ["O", "18f", 0.0117, 0.474, 0.6973]], "relaxed_in": "r²SCAN+rVV10", "starting_structure": "a measured one from the Crystallography Open Database"}, "ground_state": {"method": "r²SCAN+rVV10", "program": "dft", "energy_above_hull_meV_per_atom": 142, "band_gap_eV": 4.15, "band_gap_with_spin_orbit_eV": 4.11, "magnetic_order": "none"}, "run_times": {"this_property": ["HSE06 single point with band energies, 2 runs (60 atoms): 52 s (7 k-points, bands at 4 k-points) and 52 s (5 k-points, bands at 3 k-points) on 16 vCPUs (AMD EPYC).", "HSE06+SOC single point with band energies (60 atoms, 5 k-points, bands at 3 k-points): 3.1 min on 32 vCPUs (AMD EPYC).", "Together these used 2.1 vCPU-hours."]}}